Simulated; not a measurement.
{"formula": "Ca3SiO", "space_group": "Pm-3m", "property": "Bader charges", "method": {"name": "r²SCAN, with Bader's analysis of the density", "program": "our DFT code", "known_error": "In our tests on over 100 crystals, our DFT code's and VASP's mean charges of an element differed by 0.01 e in the median, and by about 0.3 e at most, in perchlorates, where our DFT code's match a calculation with all the electrons."}, "notes": ["A Bader charge is not an oxidation state: in a salt it's usually smaller, and in an alloy it also counts how the atoms share the space.", "Our own script averages the atoms' charges, and gives any maximum of the density on a bond between two like atoms of a non-metal or metalloid to those atoms."], "caution": "The crystal's structure or ground state is in some doubt; see the notes after the results.", "values": {"mean_charges_e": {"Ca": 1.37, "Si": -2.55, "O": -1.55}, "mean_basin_volumes_Å3": {"Ca": 14.1, "Si": 46.4, "O": 15.0}}, "structure": {"cell": {"a": 4.696}, "sites": [["Ca", "3c", 0, 0.5, 0.5], ["Si", "1a", 0, 0, 0], ["O", "1b", 0.5, 0.5, 0.5]], "relaxed_in": "r²SCAN", "starting_structure": "a calculated one from the Open Quantum Materials Database"}, "ground_state": {"method": "r²SCAN", "program": "our DFT code", "energy_above_hull_meV_per_atom": 0, "magnetic_order": "none"}, "notes_on_the_results": {"notes": ["The remaining notes are on the crystal's structure and ground state.", "In r²SCAN, a gap as narrow as this crystal's is often half the real one, or less."]}, "run_times": {"this_property": ["Our DFT code, r²SCAN single point with Bader charges (5 atoms, 500 k-points): 3 s on 4 vCPUs (AMD EPYC)."]}}